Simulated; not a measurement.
{"formula": "AgH3C5O3S", "space_group": "P-1", "property": "electronic permittivity and Born charges", "method": {"name": "HSE06 perturbation theory, with the ions held, on the structure from r²SCAN", "program": "dft", "known_error": "In our tests of HSE06 on 19 crystals without moments, the electronic permittivity was typically 2% from the measured one, and at worst 35% too low, but no tested crystal was molecular or hydrogen-bonded."}, "notes": ["The indices and the reflectance, at normal incidence, hold well below the gap and above the vibrations, and the polarisability is by Clausius and Mossotti's relation. A single permittivity is a mean over directions, and the single index and the reflectance follow from the mean electronic permittivity. The principal indices are listed lowest first, and the birefringence is their spread.", "Tensors have x along a and y in the plane of a and b, and a Born tensor is that of the atom at its site's listed position, with a row for each direction of the field. An element's sites are numbered in the structure's order.", "The structure's stability wasn't tested in HSE06.", "The remaining notes are on the crystal's structure and ground state.", "r²SCAN puts Cu's and Ag's filled d levels too high, so such a compound's gap is typically 0.6 to 1.1 eV too narrow, and can close."], "structure": {"cell": {"a": 5.16, "b": 7.613, "c": 7.702, "alpha": 94.37, "beta": 106.73, "gamma": 94}, "sites": [["Ag", "2i", 0.205, 0.2636, 0.4026], ["H", "2i", 0.3083, 0.4316, 0.9767], ["H", "2i", 0.4026, 0.7066, 0.763], ["H", "2i", 0.4575, -0.0069, 0.2986], ["C", "2i", 0.0156, 0.2096, 0.8893], ["C", "2i", 0.0781, 0.9619, 0.0782], ["C", "2i", 0.2453, 0.3016, 1.0053], ["C", "2i", 0.3219, 0.0576, 0.1932], ["C", "2i", 0.4027, 0.2258, 0.1576], ["O", "2i", -0.0045, 0.5224, 0.3002], ["O", "2i", 0.1302, 0.8173, 0.4638], ["O", "2i", 0.432, 0.6797, 0.3145], ["S", "2i", 0.1493, 0.6937, 0.3122]], "relaxed_in": "r²SCAN", "starting_structure": "a measured one from the Crystallography Open Database"}, "values": {"electronic_permittivity": 3.21, "refractive_index": 1.79, "principal_refractive_indices": [1.605, 1.85, 1.905], "birefringence": 0.3, "reflectance_below_the_gap": 0.08, "electronic_polarisability_Å3_per_formula_unit": 14.6, "electronic_permittivity_tensor": [[2.77, 0.25, 0.31], [0.25, 3.36, -0.03], [0.31, -0.03, 3.5]], "born_charges_e": [{"site": "Ag", "mean": 1.24, "tensor": [[1.26, 0.04, 0.23], [-0.15, 1.21, -0.25], [-0.05, -0.12, 1.23]]}, {"site": "H1", "mean": 0.16, "tensor": [[0.19, -0.01, -0.01], [-0.02, 0.12, 0.03], [0.01, 0.02, 0.17]]}, {"site": "H2", "mean": 0.16, "tensor": [[0.16, 0.02, 0.01], [0.01, 0.19, 0.02], [-0.03, 0, 0.14]]}, {"site": "H3", "mean": 0.17, "tensor": [[0.15, 0.02, 0.02], [0.02, 0.17, -0.04], [-0.03, 0.01, 0.18]]}, {"site": "C1", "mean": -0.29, "tensor": [[-0.27, 0.05, 0.03], [-0.03, -0.31, -0.02], [-0.09, 0.11, -0.29]]}, {"site": "C2", "mean": -0.06, "tensor": [[0, 0.07, -0.09], [0.19, 0.07, 0.19], [-0.15, 0.07, -0.23]]}, {"site": "C3", "mean": -0.1, "tensor": [[-0.15, 0.09, -0.11], [-0.13, 0.02, -0.1], [-0.07, 0.06, -0.16]]}, {"site": "C4", "mean": 0.01, "tensor": [[0.02, 0.06, 0.01], [-0.05, 0.03, 0.19], [0.12, 0.12, -0.01]]}, {"site": "C5", "mean": -0.02, "tensor": [[0.04, -0.15, 0.06], [0.05, -0.28, 0.05], [0, -0.1, 0.18]]}, {"site": "O1", "mean": -1.58, "tensor": [[-1.06, -0.29, 0.01], [-0.37, -2.65, 0.22], [0.01, 0.09, -1.01]]}, {"site": "O2", "mean": -1.6, "tensor": [[-1.31, 0.18, 0.39], [0.07, -1.2, -0.15], [0.55, -0.4, -2.3]]}, {"site": "O3", "mean": -1.58, "tensor": [[-2.15, 0.12, -0.34], [0.13, -1.09, 0.12], [-0.67, 0.04, -1.49]]}, {"site": "S", "mean": 3.48, "tensor": [[3.13, -0.19, -0.21], [0.27, 3.74, -0.27], [0.4, 0.08, 3.58]]}]}, "ground_state": {"method": "r²SCAN", "program": "dft", "energy_above_hull_meV_per_atom": 251, "magnetic_order": "none"}, "run_times": {"this_property": ["HSE06 single point (26 atoms, 16 k-points): 16 s on 16 vCPUs (Intel Xeon).", "HSE06 DFPT permittivity and Born charges with their ground state (26 atoms, 16 k-points, further k-points of its own for the field's response): 1.7 min on 16 vCPUs (Intel Xeon).", "Together these used 31 vCPU-minutes."]}}